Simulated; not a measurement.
{"formula": "Rh2Cd5", "space_group": "Pbam", "property": "orbital make-up of the electronic states", "method": {"name": "r²SCAN, with Löwdin's projections of the states", "program": "our DFT code", "known_error": "In our tests on 61 crystals, our DFT code and VASP agreed within 0.05 eV on a centre and 1 point on a share nine times in ten, but another choice of orbitals often changes a share by 10 to 60% of itself, and typically moves a centre by 0.1 eV, or by 0.3 for an early metal's d and 0.7 for a metal's p."}, "notes": ["Our DFT code projects the states on free atoms' orbitals, made orthogonal by Löwdin's method, and our own script averages over energy, so counts and shares are approximate.", "A shell's centre is the mean energy of the middle 80% of its filled states, over all its element's atoms, and its marks are the means around their 10% and 90% points. Its count includes its share of the bonds, so a formally empty shell has one too.", "In our tests against measurement (in arXiv:1505.05245 and arXiv:2007.11150), r²SCAN put the d states of Zn and Cd 1.6 to 3.2 eV too high.", "Energies are from the Fermi level, and states are counted down to −12 eV, or −17 for Cd 4d. A shell may have gaps between its marks, so its centre is a mean and needn't be a level. Weight in a distant band can pull a mark far out, and the centre too.", "Densities of states are of both spins, and are converged to about 5%, except beside narrow peaks and in dips. Those at the Fermi level are averaged over about 0.1 eV, so beside a steep edge they take in its tail."], "caution": "Some of these results are doubtful; see the notes after them.", "values": {"filled_shells": {"Rh 4d": {"electrons_per_atom": 8.9, "centre_eV": -1.98, "lower_mark_eV": -3.5, "upper_mark_eV": -1.0}, "Cd 4d": {"electrons_per_atom": 10.0, "centre_eV": -9.15, "lower_mark_eV": -9.8, "upper_mark_eV": -8.5}}, "states_at_the_fermi_level_per_eV_per_atom": 0.4, "mean_states_per_eV_per_atom_in_ranges_from_the_fermi_level": {"−1.5 to 0 eV": 0.57, "−0.3 to 0 eV": 0.34, "0 to 0.3 eV": 0.4, "0 to 1.5 eV": 0.35}, "shares_at_the_fermi_level_percent": {"Rh 4d": 44, "Cd 4d": 1, "the rest": 54}, "states_at_the_fermi_level_per_eV_per_atom_of_its_element": {"Rh 4d": 0.61, "Cd 4d": 0.007}}, "structure": {"cell": {"a": 5.663, "b": 10.686, "c": 4.368}, "sites": [["Rh", "4g", 0.1419, 0.1444, 0], ["Cd", "2b", 0, 0, 0.5], ["Cd", "4g", 0.1637, 0.4024, 0], ["Cd", "4h", 0.1041, 0.7244, 0.5]], "relaxed_in": "r²SCAN", "starting_structure": "a calculated one from the Materials Cloud three-dimensional crystals database, as copied in the data set Massive Atomic Diversity"}, "ground_state": {"method": "r²SCAN", "program": "our DFT code", "energy_above_hull_meV_per_atom": 0, "magnetic_order": "none"}, "notes_on_the_results": {"notes": ["Within 1.5 eV of the Fermi level the density of states, per eV and atom and averaged over about 0.1 eV, is highest (1.07) at the lower end of that range. Within 1.5 eV of the Fermi level it is lowest (0.26) at +1.00 eV.", "The rest of the states lies in shells that aren't named, such as most elements' outer s, or in no orbital, as between the atoms. At the Fermi level it is so large that the named shells are a poor description. Most metals' empty p shells aren't projected on, so their neighbours' counts and shares take in part of that weight."]}, "run_times": {"this_property": ["Our DFT code, r²SCAN single point with density of states (14 atoms, 224 k-points, 1,080-point k-mesh for the density of states): 70 s on 16 vCPUs (AMD EPYC)."]}}